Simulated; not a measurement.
{"material": "amorphous Ge₁₁Se₈₁S₈", "family": "infrared chalcogenide glasses", "design": {"base": "Se", "second": "Ge", "second_percent": 11, "third": "S", "third_percent": 8, "fourth": null, "fourth_percent": 0}, "nominal_atomic_percent": {"Ge": 11.0, "S": 8.0, "Se": 81.0}, "method": "One cell of this glass, which learned potentials quenched from the melt and DFT then relaxed. One cell's values scatter about the glass's. The melts were cooled under a load, which was chosen to bring six trial glasses near their measured densities. So fast a quench leaves more disorder than a real glass has, and the composition may really crystallise or unmix. VASP then calculated the cells in r²SCAN+rVV10 at one k-point, without spin. A cell counts as relaxed if no force is over 0.15 eV/Å. A learned potential proposes how the ions follow a strain or a field, and directions in which it slides are pinned. That can leave one cell's modulus a fifth too high. The moduli are Voigt's averages, an upper bound. Neighbours are counted within 0.4 Å of the sum of their covalent radii but not across four-membered rings, and their means are over the atoms. The mean bond length averages each kind of bond's median. The formation energy is from the elements' crystals and molecules, whose runs had their own cutoff and k-meshes, with no correction. The electrons' responses are plain r²SCAN's. The spectrum is of independent electrons on a finer mesh, with the empty bands raised by HSE06's shift. Tauc's line is fitted where α is 100,000 to 400,000 per cm. The index is at 1550 nm, from that spectrum alone. The index leaves out the defects' absorption, below the Tauc gap or under 0.25 eV in r²SCAN. A nearly gapless cell's index can be a fifth from the others'.", "check_against_measurements": {"summary": "Against measurements on chalcogenide films and glasses, this method's mean error, and its root-mean-square error in a change, were: density 3% low and 4% (32 cases, and 1 with no value); Young's modulus 14% low and 20% (32 cases); index 7% high and 11% (18 cases); dielectric constant κ 4% high and 24% (8 cases, and 2 with no value); Tauc gap 22% low and 29% (27 cases). Over amorphous materials of all sorts, they were 1% high and 2% for 50 bond lengths, and 1% high and 13% for 53 coordination numbers. Between like materials the Tauc gap did no better than predicting no change. There were too few cases to judge dielectric constant κ. No formation energy or thermal conductivity was compared.", "properties": {"density": {"bar": "met", "least_change_taken_as_resolved": "10%"}, "Young's modulus": {"bar": "missed, with an error in a change of 20%, against a bar of 13% and 44% for predicting no change", "least_change_taken_as_resolved": "22%"}, "refractive index": {"bar": "missed, with an error in a change of 11%, against a bar of 3.5% and 22% for predicting no change", "least_change_taken_as_resolved": "13%"}, "mean bond length": {"bar": "missed, with an error in a change of 2.7% among films, against a bar of 2% and 22% for predicting no change", "least_change_taken_as_resolved": "4%"}, "mean coordination number": {"bar": "missed, with an error in a change of 13% (15% among films), against a bar of 10% and 69% for predicting no change", "least_change_taken_as_resolved": "17%"}}, "failed": {"Tauc gap, between like materials": "an error in a change of 29%, against a bar of 9% and 24% for predicting no change"}}, "atoms_in_the_cell": {"Ge": 11, "S": 8, "Se": 81}, "density_g_per_cm3": 3.969, "youngs_modulus_gpa": 11.242, "mean_coordination": 2.22, "mean_bond_length_angstrom": 2.348, "formation_energy_ev_per_atom": -0.0, "static_dielectric_constant": 7.324, "refractive_index": 2.463, "tauc_gap_ev": 1.777, "bulk_modulus_gpa": 9.008, "shear_modulus_gpa": 4.351, "electronic_dielectric_constant": 6.076, "hse06_gap_between_levels_at_gamma_ev": 1.84, "failures": [], "structure_from_the_learned_potential": {"cubic_cell_side_angstrom": 14.583, "positions_angstrom": {"Ge": [[13.824, 3.805, 12.808], [7.668, 6.218, 13.54], [13.734, 0.403, 8.633], [7.321, 10.938, 7.679], [1.617, 0.196, 6.166], [0.659, 9.199, 10.079], [11.473, 2.047, 10.622], [5.362, 7.151, 3.841], [7.505, 8.22, 11.322], [2.231, 6.547, 4.4], [1.385, 5.916, 10.87]], "S": [[11.607, 6.585, 8.112], [4.017, 7.061, 5.627], [10.669, 1.256, 3.733], [4.585, 3.734, 8.041], [8.278, 3.074, 14.101], [1.839, 8.149, 2.842], [11.857, 10.25, 3.483], [13.233, 0.654, 10.803]], "Se": [[7.445, 12.233, 1.135], [8.973, 3.295, 1.589], [8.998, 8.189, 4.377], [0.58, 11.33, 5.074], [0.754, 3.659, 10.956], [12.814, 11.056, 5.315], [13.811, 1.728, 13.952], [0.156, 10.702, 8.332], [2.664, 6.398, 8.917], [9.281, 0.759, 6.911], [9.647, 0.104, 13.162], [2.702, 14.452, 2.986], [5.37, 11.04, 6.297], [4.466, 2.385, 6.255], [10.66, 4.716, 5.05], [5.913, 0.814, 1.699], [7.991, 3.854, 8.499], [2.036, 5.231, 14.335], [0.263, 10.768, 11.8], [7.83, 8.611, 7.864], [6.038, 2.838, 9.385], [10.919, 10.11, 8.279], [1.592, 9.842, 6.619], [8.156, 2.759, 6.439], [5.632, 0.728, 12.471], [8.848, 10.201, 11.459], [0.993, 13.051, 2.082], [8.664, 9.286, 2.329], [11.016, 9.288, 11.513], [5.261, 13.535, 8.849], [0.593, 9.445, 13.68], [2.152, 2.504, 5.917], [11.938, 11.882, 9.445], [13.88, 2.089, 4.031], [10.727, 12.622, 12.96], [7.549, 6.337, 4.182], [9.195, 6.434, 0.816], [7.773, 13.829, 5.764], [8.823, 6.253, 11.47], [14.308, 5.584, 14.334], [3.797, 1.675, 11.381], [2.953, 8.595, 9.714], [6.138, 8.117, 9.39], [11.792, 6.281, 3.67], [4.77, 5.396, 2.305], [11.365, 12.008, 2.274], [6.209, 8.073, 13.295], [2.085, 0.242, 12.058], [12.338, 8.455, 7.214], [1.414, 14.294, 8.511], [12.941, 13.054, 13.715], [9.031, 0.975, 2.363], [3.078, 9.811, 3.558], [11.247, 6.694, 14.295], [12.471, 1.488, 2.339], [13.185, 11.437, 0.786], [8.306, 11.507, 3.182], [0.325, 5.955, 5.656], [9.89, 6.071, 6.811], [11.318, 2.846, 8.364], [9.423, 0.881, 10.945], [12.228, 13.454, 7.628], [3.313, 13.513, 5.059], [6.414, 4.242, 13.885], [6.891, 12.079, 9.75], [11.534, 8.967, 13.792], [4.65, 1.543, 14.506], [5.273, 9.296, 2.813], [2.083, 12.538, 0.038], [5.383, 13.103, 1.878], [2.843, 6.611, 12.62], [3.853, 11.911, 7.889], [1.497, 1.248, 14.126], [11.56, 3.91, 12.112], [14.136, 14.461, 5.019], [13.562, 2.583, 7.718], [2.825, 4.524, 3.291], [14.003, 7.23, 10.529], [9.072, 11.983, 6.428], [2.661, 10.296, 14.457], [13.92, 5.364, 3.553]]}}, "structure_relaxed_by_dft": {"cubic_cell_side_angstrom": 14.609, "positions_angstrom": {"Ge": [[13.988, 3.829, 12.785], [7.964, 6.185, 13.622], [13.622, 0.433, 8.633], [7.15, 10.933, 7.807], [1.544, 0.302, 6.27], [0.767, 9.033, 9.939], [11.46, 2.079, 10.735], [5.334, 7.18, 3.789], [7.578, 8.166, 11.4], [2.154, 6.621, 4.235], [1.321, 5.747, 10.51]], "S": [[11.648, 6.627, 7.974], [3.935, 7.054, 5.524], [10.884, 1.218, 4.016], [4.42, 3.63, 8.518], [8.699, 3.054, 14.483], [1.818, 8.318, 2.764], [11.832, 10.289, 3.419], [13.175, 0.629, 10.826]], "Se": [[7.472, 12.426, 1.176], [8.958, 3.355, 2.05], [8.943, 8.224, 4.28], [0.422, 11.403, 5.083], [0.814, 3.499, 10.903], [12.679, 11.251, 5.224], [13.877, 1.795, 13.987], [0.086, 10.665, 8.379], [2.144, 6.059, 8.299], [9.116, 0.648, 6.757], [9.858, 0.043, 13.39], [2.805, 14.574, 3.153], [5.161, 10.977, 6.494], [4.025, 3.156, 6.39], [10.661, 4.809, 4.971], [5.984, 0.949, 2.106], [7.859, 3.582, 8.437], [2.365, 5.329, 13.848], [0.866, 10.661, 11.637], [7.779, 8.617, 7.95], [6.046, 2.33, 9.238], [10.834, 10.129, 8.216], [1.301, 9.755, 6.528], [8.129, 2.71, 6.257], [5.698, 0.774, 12.966], [8.874, 10.188, 11.474], [1.131, 13.14, 2.231], [8.734, 9.344, 2.211], [11.062, 9.302, 11.455], [4.861, 13.244, 9.215], [0.931, 9.51, 13.692], [1.734, 2.693, 6.234], [11.784, 11.935, 9.373], [14.1, 2.088, 3.79], [10.989, 12.644, 12.9], [7.533, 6.347, 4.027], [9.505, 6.518, 0.837], [7.567, 13.755, 5.675], [9.039, 6.301, 11.508], [0.066, 5.684, 14.144], [3.982, 1.631, 11.648], [2.853, 8.198, 9.01], [6.147, 8.019, 9.509], [11.725, 6.505, 3.674], [4.777, 5.466, 2.197], [11.392, 11.987, 2.114], [6.313, 7.892, 13.402], [2.211, 0.221, 12.227], [12.261, 8.529, 7.054], [1.247, 14.249, 8.548], [13.2, 13.006, 13.687], [9.052, 1.076, 2.856], [3.099, 9.886, 3.612], [11.522, 6.844, 14.293], [12.43, 1.41, 2.365], [13.388, 11.471, 0.826], [8.418, 11.553, 3.139], [0.246, 5.984, 5.466], [9.857, 6.057, 6.797], [11.106, 2.756, 8.455], [9.424, 0.956, 11.266], [12.065, 13.541, 7.602], [3.376, 13.753, 5.279], [6.848, 4.133, 13.981], [6.776, 12.016, 9.918], [11.679, 9.112, 13.722], [4.697, 1.708, 0.349], [5.27, 9.37, 2.835], [2.238, 12.67, 0.189], [5.461, 13.242, 2.096], [2.967, 6.648, 11.981], [3.623, 11.556, 8.208], [1.535, 1.293, 14.235], [11.7, 4.003, 12.151], [14.222, 14.532, 4.908], [13.343, 2.61, 7.72], [2.712, 4.664, 2.991], [14.007, 7.189, 10.536], [8.858, 11.941, 6.469], [2.883, 10.413, 14.601], [13.805, 5.516, 3.354]]}}, "run_times": ["melt and quench on a learned NEP in LAMMPS, and an anneal on PET-MAD-S 1.6, 6 runs (100 atoms): 996 to 1,367 s each on 4 vCPUs (AMD EPYC).", "r²SCAN+rVV10 relaxation in VASP, 6 runs (100 atoms): 640 to 2,615 s each on 16 vCPUs (AMD EPYC, Intel Xeon).", "r²SCAN response to a field in VASP, 4 runs (100 atoms): 1,544 to 3,006 s each on 16 vCPUs (AMD EPYC, Intel Xeon).", "r²SCAN+rVV10 elastic constants in VASP, 6 runs (100 atoms): 796 to 1,632 s each on 16 vCPUs (AMD EPYC, Intel Xeon).", "HSE06 levels in VASP, 4 runs (100 atoms): 184 to 284 s each on 16 vCPUs (AMD EPYC, Intel Xeon).", "r²SCAN optical spectrum in VASP, 4 runs (100 atoms): 645 to 1,592 s each on 16 vCPUs (AMD EPYC, Intel Xeon).", "r²SCAN+rVV10 force constants in VASP, 3 runs (100 atoms): 587 to 847 s each on 16 vCPUs (AMD EPYC, Intel Xeon)."]}